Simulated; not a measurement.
{"formula": "Sc2MgNb", "space_group": "P4/mmm", "property": "relaxed structure and formation energy", "method": {"name": "r²SCAN", "program": "dft", "known_error": "On alloys and other crystals with few anions or none in our tests, it missed measured formation enthalpies by 0.05 eV per atom and volumes by 1.5% on average. Its competing phases and elements may have used any of our builds. Put on one zero, their energies agreed within 0.13 meV per atom in nine of ten, but about one magnetic run in fifty ended in another state."}, "notes": ["A learned potential took the relaxation's first steps, and DFT finished it. No distortion of lower symmetry was looked for, except any that an order of spins or orbitals brings, so the crystal may be unstable against one.", "The hull is built from a list of measured and predicted phases of these elements, in the same method. Most of those were relaxed by a learned potential and then loosely by DFT, which in a few left the potential's cell as it was.", "In our tests the cohesive energies of 22 transition metals missed by 0.4 eV per atom on average, and a compound carries its elements' errors in proportion.", "The states at the Fermi level are averaged over about 0.1 eV.", "Our list of phases has no other structure of this formula, so none was compared."], "structure": {"cell": {"a": 3.037, "c": 9.547}, "sites": [["Sc", "2g", 0, 0, 0.2701], ["Mg", "1c", 0.5, 0.5, 0], ["Nb", "1d", 0.5, 0.5, 0.5]], "relaxed_in": "r²SCAN", "before_relaxation": {"source": "a calculated one from the Alexandria database", "space_group": "P4/mmm", "cell": {"a": 3.036, "c": 9.552}, "sites": [["Sc", "2g", 0, 0, 0.2709], ["Mg", "1c", 0.5, 0.5, 0], ["Nb", "1d", 0.5, 0.5, 0.5]]}}, "values": {"formation_energy_eV_per_atom": 0.057, "energy_above_hull_meV_per_atom": 78, "cohesive_energy_eV_per_atom": 3.99, "band_gap_eV": 0.0, "states_at_fermi_level_per_eV_per_atom": 1.08, "unenhanced_sommerfeld_coefficient_mJ_per_K2_per_mol_of_atoms": 2.55, "density_g_per_cm3": 3.91, "volume_Å3_per_atom": 22.01, "magnetic_order": "none", "dimensions_of_bonding": 3, "is_polar": false, "nearest_neighbours_Å": {"Mg–Mg": 3.04, "Nb–Nb": 3.04, "Sc–Sc": 3.04}, "neighbours": {"Sc": "4 Sc at 3.04 Å, 4 Nb at 3.07 Å and 4 Mg at 3.36 Å [cuboctahedron]", "Mg": "4 Mg at 3.04 Å and 8 Sc at 3.36 Å [cuboctahedron]", "Nb": "4 Nb at 3.04 Å and 8 Sc at 3.07 Å [cuboctahedron]"}, "lowest_mixture_of_other_formulas": [{"formula": "Sc4Mg3", "space_group": "I4/mmm", "share_of_atoms": 0.583, "formation_energy_eV_per_atom": -0.036, "structure_is_from": "Alexandria"}, {"formula": "Nb", "share_of_atoms": 0.25}, {"formula": "Sc", "share_of_atoms": 0.167}], "energy_above_that_mixture_meV_per_atom": 78}, "notes_on_the_results": {"notes": ["The formation energy is relative to hcp Sc (ferromagnetic in r²SCAN, unlike the real metal; the moments lower that metal by about 40 meV per Sc atom), hcp Mg and bcc Nb.", "No lower state came from starting with parallel or opposed spins. The first, coarse run had moments, which died in the relaxation."]}, "run_times": {"relaxation_and_ground_state": ["The learned potential PET-MAD, first guess at the structure, which DFT may not use (4 atoms): 12 s on 4 vCPUs (AMD EPYC).", "r²SCAN single point, 18 runs: from 5 s (4 atoms, 384 k-points, light settings) to 26 s (8 atoms, 192 k-points, spin-polarised, light settings) on 4 vCPUs (Intel Xeon), summing to 3.6 min.", "r²SCAN relaxation, 2 runs (4 atoms, 432 k-points, spin-polarised, 6 steps): 20 to 26 s each on 4 vCPUs (Intel Xeon).", "r²SCAN relaxation (4 atoms, 2,420 k-points, 5 steps): 13 s on 16 vCPUs (AMD EPYC).", "r²SCAN single point with band energies (4 atoms, 486 k-points, bands at 234 k-points): 13 s on 4 vCPUs (Intel Xeon).", "Together these used 23 vCPU-minutes."]}}